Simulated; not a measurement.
{"formula": "GeAs2O4", "space_group": "P2_1/c", "property": "point defect", "of": {"defect": "interstitial As"}, "method": {"name": "HSE06 supercell at one k-point, with the atoms held where r²SCAN left them after a search in PBEsol, and corrected for its size", "program": "VASP 6.6.1, with our DFT code for the band gap and the permittivities, and pydefect 0.10.1 for the correction"}, "notes": ["Charges from +3 to −3 were calculated, in a supercell of 84 atoms whose images lie 10.5 Å apart. There, at one mean-value k-point, away from Γ, VASP relaxed 23 defect structures with PBEsol, and then, with r²SCAN, the best at each charge that the defect held. A relaxation stops, often at its first step in the second functional, once it is predicted to gain under 4 meV more in the first or 8 meV in the second, and that gain is counted. One that runs out of steps may have up to 50 meV left. The size correction (after Kumagai and Oba) uses a static permittivity of 7.8 to 16.6 by axis.", "Each charge's spin was chosen at a k-point that splits degenerate levels, and in PBEsol unless another came close there, so a higher one may be the true one. Only its likeliest places were calculated, so a lower one may have been missed. Only the nearest neighbours are listed, so longer bonds may be left out.", "The remaining notes are on the crystal's structure and ground state.", "The gap in r²SCAN is typically 20 to 30% too narrow, by our tests."], "caution": "Some of these results are doubtful; see the notes after them.", "values": {"host_band_gap_eV": 3.98, "stable_charges": [3, 2, 1, 0, -1, -3], "further_charges_may_be_stable": true, "transition_levels": [{"charges": "+3/+2", "above_valence_band_eV": 0.66, "below_conduction_band_eV": 3.32}, {"charges": "+2/+1", "above_valence_band_eV": 1.24, "below_conduction_band_eV": 2.74}, {"charges": "+1/0", "above_valence_band_eV": 1.56, "below_conduction_band_eV": 2.42}, {"charges": "0/-1", "above_valence_band_eV": 1.62, "below_conduction_band_eV": 2.36}, {"charges": "-1/-3", "above_valence_band_eV": 2.83, "below_conduction_band_eV": 1.15}]}, "structure": {"cell": {"a": 6.948, "b": 11.802, "c": 5.835, "beta": 110.27}, "sites": [["Ge", "4e", 0.0034, 0.1766, 0.4376], ["As", "4e", 0.2713, 0.5867, 0.7144], ["As", "4e", 0.3775, 0.1403, -0.0005], ["O", "4e", 0.1661, 0.703, 0.5212], ["O", "4e", 0.1737, 0.2269, 0.8097], ["O", "4e", 0.2173, 0.0172, 0.972], ["O", "4e", 0.4613, 0.1056, 0.7471]], "relaxed_in": "r²SCAN", "starting_structure": "a guess, made by putting other elements into another crystal's structure, and relaxing or resizing it with learned potentials"}, "ground_state": {"method": "r²SCAN", "program": "our DFT code", "energy_above_hull_meV_per_atom": 147, "magnetic_order": "none"}, "notes_on_the_results": {"notes": ["VASP then ran HSE06 on seven of the defect's structures and on the perfect cell, with the atoms held. Those are the states that were stable in r²SCAN or might become so, and the hybrid hasn't tested any other charge. The valence-band top is the perfect cell's highest level, moved by r²SCAN's step from its k-point to the true top, and the gap of 4.0 eV is HSE06's by our DFT code.", "As the Fermi level rises through the gap, the defect's charge goes from +3 to +2, then +1, then 0, then −1, then −3. (+3/+2) lies 0.66 eV above the valence-band top and 3.32 eV below the conduction-band bottom. (+2/+1) lies 1.24 eV above the valence-band top and 2.74 eV below the conduction-band bottom. (+1/0) lies 1.56 eV above the valence-band top and 2.42 eV below the conduction-band bottom. (0/−1) lies 1.62 eV above the valence-band top and 2.36 eV below the conduction-band bottom. (−1/−3) lies 2.83 eV above the valence-band top and 1.15 eV below the conduction-band bottom. It takes more than one electron at once (negative U), and there the charge −2 lies 0.49 eV higher.", "Counting from the valence-band top, the study from r²SCAN's energies, in the same gap, has (+3/+2) at 0.60 eV; (+2/+1) at 1.14 eV; (+1/0) at 1.45 eV; (0/−1) at 1.54 eV; (−1/−3) at 2.72 eV.", "At a charge of +3, it has 1 O at 1.94 Å. At a charge of +2, with one unpaired electron and 69% of the atoms' spin on one As and one Ge, it has 1 O at 2.02 Å and 1 Ge at 2.46 Å. At a charge of +1, it has 2 O at 1.81 to 1.84 Å, and 2 As atoms have moved 1.2 Å away from it. At a charge of 0, with one unpaired electron and 62% of the atoms' spin on one As, it has 1 O at 1.80 Å, and one O atom has moved 1.1 Å off its site. At a charge of −1, it has 1 O at 1.85 Å, and one O atom has moved 1.2 Å off its site.", "At a charge of +1 at least one starting structure didn't settle, or rearranged the whole cell, and is left out. The search stops at a charge of +3, though the defect has more electrons to lose. So a level may be missing where the Fermi level is low.", "The charge 0 is stable by only 0.03 eV, which is within this method's error, so it may not be stable at all. In the study in r²SCAN, the last hole at a charge of +3 is bound hardly more deeply, if at all, than one that traps itself in the perfect crystal, which gains 0.59 eV with its self-interaction avoided. So it may belong or pass to the host, and that charge may not be stable. HSE06 often makes so wide a gap too narrow, by a few tenths of an eV or, in the widest, by over 2 eV, so levels may lie further from one edge or both than is given, and one just inside the true gap may be missed."], "on_the_method": {"known_error": "This sort of defect wasn't checked systematically, but donors' levels deeper than 0.1 eV were 0.3 eV from measured ones on average, and anion vacancies' 0.5 eV."}}, "run_times": {"this_property": ["Our DFT code, r²SCAN single point (28 atoms, 24 k-points): 35 s on 4 vCPUs (Intel Xeon).", "Our DFT code, HSE06 single point with band energies (28 atoms, 12 k-points, bands at 4 k-points): 1.8 min on 16 vCPUs (AMD EPYC).", "Our DFT code, r²SCAN single point with band energies (28 atoms, 48 k-points, bands at 4 k-points): 14 s on 16 vCPUs (Intel Xeon).", "Our DFT code, r²SCAN DFPT Γ-point phonons, permittivity and Born charges with their ground state (28 atoms, 24 k-points, further k-points of its own for the field's response): 50 s on 16 vCPUs (AMD EPYC).", "pydefect, finite-size charge corrections, 33 runs: 2 to 4 s each on 4 vCPUs, summing to 89 s.", "Its runs, timed or not, include those on the perfect crystal, and the semilocal search for the defect's structures."]}}